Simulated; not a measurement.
{"formula": "NaLi2Np2O7", "space_group": "I4/mmm", "property": "band gap", "method": {"name": "HSE06, without phonons or spin–orbit coupling", "program": "dft", "known_error": "In our tests HSE06 left no gap in two magnets that are measured to have one of about 1 eV or more."}, "notes": ["The calculation keeps the crystal's symmetry, so it could miss a gap that needs orbitals or charges to order, or atoms to pair.", "The remaining notes are on the crystal's structure and ground state.", "A partly filled 5f shell has several states in r²SCAN, and a calculation can end in one that is up to 0.1 eV per atom above the lowest, with another gap and another ranking of the magnetic orders.", "The ground state's moments on neptunium are the spins alone, without the orbital moments that spin–orbit coupling brings. The real moments on neptunium, and their order, may be quite different, or they may vanish.", "r²SCAN can give a metal moments that are too large, or that the real one lacks, and can choose the wrong order."], "caution": "The crystal's structure or ground state is in some doubt; see the notes after the results.", "values": {"band_gap_eV": 0.0}, "structure": {"cell": {"a": 4.23, "c": 17.765}, "sites": [["Na", "2a", 0, 0, 0], ["Li", "4d", 0, 0.5, 0.25], ["Np", "4e", 0, 0, 0.3823], ["O", "2b", 0, 0, 0.5], ["O", "4e", 0, 0, 0.2717], ["O", "8g", 0, 0.5, 0.1162]], "relaxed_in": "r²SCAN", "starting_structure": "a calculated one from the Alexandria database"}, "ground_state": {"method": "r²SCAN", "program": "dft", "energy_above_hull_meV_per_atom": 97, "band_gap_eV": 0.0, "band_gap_with_spin_orbit_eV": 0.0, "magnetic_order": "antiferromagnetic"}, "notes_on_the_results": {"notes": ["The remaining notes are on the crystal's structure and ground state.", "A distortion to a lower symmetry strains the crystal by up to 0.4% and shifts atoms by up to 0.01 Å, which is averaged out in the structure that is given.", "The ground state's Fermi level lies about 0.7 eV above a gap of about 0.5 eV, with 1 electron between them for every 12 atoms. r²SCAN puts the filled 5f levels of neptunium too high and the empty ones too low, which can close a gap. Such salts are usually insulators, so the real crystal may well have a gap.", "Spin–orbit coupling takes the ground state's density of states at the Fermi level from 0.22 to 0.31 per eV per atom."]}, "run_times": {"this_property": ["HSE06 single point with band energies, 2 runs (12 atoms, 140 k-points, bands at 9 k-points, spin-polarised): 22 to 23 min each on 16 vCPUs (Intel Xeon).", "PBEsol+U single point, 8 runs (12 atoms, 20 k-points, spin-polarised): 6 to 24 s each on 4 vCPUs (AMD EPYC), summing to 81 s.", "PBEsol+U search for the lowest filling of the orbitals (12 atoms, 20 k-points, spin-polarised, light settings): 84 s on 4 vCPUs (AMD EPYC).", "Together these used 12 vCPU-hours."]}}